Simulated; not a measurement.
{"formula": "SrEuBr2F2", "space_group": "P4mm", "property": "band gap", "method": {"name": "HSE06, without phonons or spin–orbit coupling", "program": "our DFT code", "known_error": "In our tests on three rock-salt chalcogenides of divalent europium, HSE06's gap was 1 to 1.5 eV narrower than the measured one, and we have no test on its other compounds."}, "notes": ["The least direct gap is taken within one spin.", "With divalent europium this gap depends on the code: VASP's is usually about 0.3 eV narrower than our DFT code's.", "HSE06 with spin–orbit coupling isn't set up here for magnets.", "The remaining notes are on the crystal's structure and ground state.", "r²SCAN can make the volume of a compound of divalent Eu 5% too small.", "r²SCAN puts europium's filled 4f states too high, so the real gap may be much wider than r²SCAN's.", "r²SCAN+rVV10 can choose the wrong magnetic order, or give one to a crystal that really has none."], "caution": "The crystal's structure or ground state is in some doubt; see the notes after the results.", "structure": {"cell": {"a": 4.182, "c": 7.281}, "sites": [["Sr", "1a", 0, 0, 0], ["Eu", "1b", 0.5, 0.5, 0.3761], ["Br", "1a", 0, 0, 0.5352], ["Br", "1b", 0.5, 0.5, 0.8314], ["F", "2c", 0.5, 0, 0.1858]], "relaxed_in": "r²SCAN+rVV10", "starting_structure": "a calculated one, made by putting other elements into a structure from the Materials Project or the Crystallography Open Database and relaxing it with the learned potential PET-OMat"}, "values": {"band_gap_eV": 3.4, "gap_type": "indirect", "valence_top_at": "A", "conduction_bottom_at": "Γ", "least_direct_gap_eV": 3.44, "least_direct_gap_at": "Γ", "band_gap_with_spin_orbit_eV": null}, "ground_state": {"method": "r²SCAN+rVV10", "program": "our DFT code", "energy_above_hull_meV_per_atom": 0, "band_gap_eV": 1.32, "magnetic_order": "ferromagnetic", "kind_of_order_is_decided_in_this_method": false}, "notes_on_the_results": {"notes": ["Both edges belong to the majority spin.", "The remaining notes are on the crystal's structure and ground state.", "The crystal's relaxation moved far from the starting structure.", "The crystal's strongest bonds, judged by their lengths, formed layers before its relaxation, and now form a three-dimensional network.", "The magnetic order is undecided, since the lowest states are too close to rank with confidence.", "The gap depends on the order: in r²SCAN+rVV10 and on the same k-points, another state, with opposed spins and no net moment, has a gap that is 0.12 eV wider."]}, "run_times": {"this_property": ["Our DFT code, HSE06 single point with band energies (6 atoms, 75 k-points, bands at 5 k-points, spin-polarised): 13 s on 16 vCPUs (AMD EPYC)."]}}